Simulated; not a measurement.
{"formula": "WO3", "space_group": "Cmcm", "property": "spin–orbit splittings at the band edges", "method": {"name": "r²SCAN with spin–orbit coupling", "program": "dft", "known_error": "In our tests on 11 semiconductors with no atom heavier than tellurium, r²SCAN's split-off energies were typically 5% under the measured ones (in Carrier and Wei, arXiv:cond-mat/0403409), while its gaps are usually too narrow, and its spin splittings have had only one test against measurement (Sakano et al., arXiv:1205.3005)."}, "notes": ["The bands, and so the gap, were made self-consistent with spin–orbit coupling, with no atom moved.", "The crystal has an inversion, which with time reversal keeps every level twofold, so no band's spins are split.", "Coordinates of k are in the reciprocal axes of the conventional cell.", "The remaining notes are on the crystal's structure and ground state.", "The gap in r²SCAN is typically 20 to 30% too narrow, by our tests.", "With spin–orbit coupling a gap in r²SCAN is usually too narrow, so it needn't be nearer the real one than the gap without."], "values": {"r²SCAN_gap_without_the_coupling_eV": 1.9, "r²SCAN_gap_with_the_coupling_eV": 1.76, "valence_top_at": "zone-boundary point k = (0, 1, 0)", "conduction_bottom_at": "Γ", "valence_spin_splitting_meV": 0, "valence_spin_splitting_coefficient_α_eV_Å": 0, "conduction_spin_splitting_meV": 0, "conduction_spin_splitting_coefficient_α_eV_Å": 0}, "measured": ["Measured on WO3 (P21/c): band gap 2.7 eV.", "Measured on WO3 (phase not stated): band gap 2.6 eV (direct).", "Measured on WO3 (phase not stated): band gap 2.8 eV (indirect, approximate)."], "structure": {"cell": {"a": 5.469, "b": 5.505, "c": 7.431}, "sites": [["W", "4c", 0, 0.0637, 0.25], ["O", "4a", 0, 0, 0], ["O", "8g", 0.2526, 0.7699, 0.25]], "relaxed_in": "r²SCAN", "starting_structure": "a calculated one from the Materials Project"}, "ground_state": {"method": "r²SCAN", "program": "dft", "energy_above_hull_meV_per_atom": 0, "magnetic_order": "none"}, "notes_on_the_results": {"notes": ["Without the coupling, neither edge is a threefold level that lies clear of the other bands, so no split-off energy is given."]}, "run_times": {"this_property": ["r²SCAN+SOC single point with band energies (8 atoms, 72 k-points, with a search for the band edges over many further k-points): 9 s on 16 vCPUs (AMD EPYC)."]}}